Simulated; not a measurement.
{"formula": "Fe2PdAl3", "space_group": "P4/mmm", "property": "phonon-limited electrical resistivity", "method": {"name": "An attempt at harmonic phonons and their coupling to each spin's electrons by linear response in PBEsol, without spin–orbit coupling", "program": "dft", "known_error": "It leaves out magnons and disorder of the spins, and in our tests it gave 0.24 to 0.79 times the measured resistivities of seven magnets that are ordered at 300 K, and Fe's current a polarisation of 21%, against 77% measured in a film (arXiv:2412.20531)."}, "notes": ["It's in PBEsol since we don't run r²SCAN's linear response on magnets.", "The remaining notes are on the crystal's structure and ground state.", "r²SCAN puts the magnetic metals Cr, Fe and Co too low in energy beside many of their compounds, so one that has been made can seem unstable, most of all where that element is among its competing phases.", "r²SCAN can give a metal moments that are too large, or that the real one lacks, and can choose the wrong order."], "structure": {"cell": {"a": 2.971, "c": 8.757}, "sites": [["Fe", "2g", 0, 0, 0.3429], ["Pd", "1a", 0, 0, 0], ["Al", "1d", 0.5, 0.5, 0.5], ["Al", "2h", 0.5, 0.5, 0.1839]], "relaxed_in": "r²SCAN", "starting_structure": "a calculated one from the Alexandria database"}, "values": {"resistivity_300K_microohm_cm": null}, "ground_state": {"method": "r²SCAN", "program": "dft", "energy_above_hull_meV_per_atom": 49, "magnetic_order": "antiferromagnetic"}, "notes_on_the_results": {"notes": ["No value is given. PBEsol loses its moments, so the response would be of another state than the ground state's. Either state may be the real one."]}, "run_times": {"this_property": ["PBEsol single point, 3 runs (12 atoms): from 9 s (64 k-points, spin-polarised) to 24 s (576 k-points, spin-polarised) on 4 vCPUs (Intel Xeon), summing to 48 s.", "PBEsol relaxation (12 atoms, 294 k-points, spin-polarised, 7 steps): 14 s on 16 vCPUs (Intel Xeon).", "Together these used 6.9 vCPU-minutes."]}}